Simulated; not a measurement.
{"formula": "Bi2WO6", "space_group": "Pca2_1", "property": "Bader charges", "method": {"name": "r²SCAN, with Bader's analysis of the density", "program": "our DFT code", "known_error": "In our tests on over 100 crystals, our DFT code's and VASP's mean charges of an element differed by 0.01 e in the median, and by about 0.3 e at most, in perchlorates, where our DFT code's match a calculation with all the electrons."}, "notes": ["Sites are numbered by element in the order of the structure's list, and are given only where an element's atoms differ by 0.05 e or more.", "A Bader charge is not an oxidation state: in a salt it's usually smaller, and in an alloy it also counts how the atoms share the space.", "Our own script averages the atoms' charges, and gives any maximum of the density on a bond between two like atoms of a non-metal or metalloid to those atoms.", "The values leave out spin–orbit coupling."], "values": {"mean_charges_e": {"Bi": 2.0, "W": 3.1, "O": -1.18}, "charges_of_unlike_sites_e": {"O1": -1.19, "O2": -1.18, "O3": -1.13, "O4": -1.14, "O5": -1.24, "O6": -1.24}, "mean_basin_volumes_Å3": {"Bi": 18.5, "W": 9.0, "O": 13.1}}, "structure": {"cell": {"a": 5.48, "b": 16.569, "c": 5.499}, "sites": [["Bi", "4a", 0.0228, 0.0768, 0], ["Bi", "4a", 0.0242, 0.5769, 0.4917], ["W", "4a", -0.0043, 0.7503, 0.0296], ["O", "4a", 0.0701, 0.1422, 0.6091], ["O", "4a", 0.0754, 0.643, 0.0975], ["O", "4a", 0.2149, 0.7694, 0.7951], ["O", "4a", 0.2282, 0.2688, 0.8498], ["O", "4a", 0.2356, 1.0003, 0.2862], ["O", "4a", 0.2352, 0.5005, 0.7766]], "relaxed_in": "r²SCAN", "starting_structure": "a measured one from the Crystallography Open Database"}, "ground_state": {"method": "r²SCAN", "program": "our DFT code", "energy_above_hull_meV_per_atom": 0, "magnetic_order": "none"}, "notes_on_the_results": {"notes": ["The remaining notes are on the crystal's structure and ground state.", "Without spin–orbit coupling, a wide gap in r²SCAN of an oxide of Bi is typically within about 10% of the measured edge of absorption."]}, "run_times": {"this_property": ["Our DFT code, r²SCAN single point with Bader charges (36 atoms, 100 k-points): 20 s on 16 vCPUs (AMD EPYC)."]}}